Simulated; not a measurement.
{"step": "SiIN(CH3)2* → SiN(CH3)2* + I*", "face": "Ti₅Si₃(0001)", "about": "Part of a network of reactions for the thermal atomic layer deposition of Ti5Si3 on itself. The slab was cut from the crystal at rev-vdW-DF2's lattice (a = 7.444, c = 5.105 Å), and is 7.7 Å thick, with its lowest 53% of atoms held and Si and Ti outermost. In rev-vdW-DF2 it had the lowest surface energy of 13 endings of 3 low-index faces that aren't polar, each in its smallest cell, at chemical potentials midway between those of the film's equilibria with its two neighbouring solids. It's a magnet in rev-vdW-DF2, with up to 0.3 μB on an atom, and the learned potentials that proposed its structures take no spin. In rev-vdW-DF2's tests of this slab with Cl, CO and an adatom, a finer k-mesh than the energies' moved an energy of adsorption by up to 0.005 eV (0.2%), and more held layers by 0.08 eV (3.8%), where the percentages are of those energies' mean size. The moments lie in the slab's held underside, and the calculated crystal has none. They vary by a few μB a cell with the method and the k-mesh, at little cost in energy. r²SCAN+rVV10 would make the clean slab a stronger magnet, and 10 meV an atom lower than without spin, but that state isn't used.", "method": "Plane-wave PAW DFT in our DFT code. rev-vdW-DF2 made the structures and vibrations, from starts that learned potentials proposed, and r²SCAN+rVV10, optB88-vdW and RPBE are single points on those structures. optB88-vdW is close kin to rev-vdW-DF2, so their agreement shows little, and RPBE has no dispersion, so it binds large fragments too weakly. A star marks what is adsorbed. Each fragment is alone in its cell on a clean face, where a film that grows is crowded and rough. Energies are electronic, with no zero-point energy unless they say so. The slab is Ti54Si36, with its lowest 48 atoms held, in a cell of 1.44 nm² by 25 Å, with a dipole correction. Its k-mesh is 2×2 shifted for structures and 3×3 shifted for energies, which are extrapolated from a Gaussian smearing of 0.2 eV. Each energy had a search for lower electronic states. rev-vdW-DF2's also tested for a magnet, and the other methods have spin only where it found one. Wavenumbers are with the slab held still, so by the reduced mass the stretch of a bond to one of its atoms is too low, by up to about half where that atom is much the lighter. Reactants and products are each at their lowest found, and apart, from runs that aren't among those timed here. Atoms count as bonded within 1.22 times the sum of their covalent radii plus 0.1 Å, and hollows of different stacking aren't told apart.", "search": "The learned potential PET-MAD began 18 scans and 40 guesses with the bonds half made, and refined the lowest, which it also tried at 24 other places. Another learned potential climbed from 32 copies of the lowest tops. DFT tried 2 of the lowest paths, and a lower one may exist. Moves between sites and conformers are taken to be faster than the step. One calculator jumped between all these structures, which is the likely cause of any warning on its trajectory's energy.", "known_errors": ["Against 15 barriers of small molecules on Ru, Rh, Ir and NiAl, derived from measurements (three are those of functionals that match molecular beams, one of them RPBE), the mean absolute error was 0.41 eV (46% of the mean size) in rev-vdW-DF2, 0.50 (55%) in r²SCAN+rVV10, 0.35 (39%) in optB88-vdW and 0.16 (18%) in RPBE. On average rev-vdW-DF2 put the 7 from the gas 0.56 eV (77%) too low, the 5 splittings on the surface 0.29 eV (31%) too low and the 3 recombinations 0.28 eV (22%) too high. In rev-vdW-DF2, 29 differences between them of over 0.2 eV (0.87 on average) were 58% off, and 86% had the right sign. So rev-vdW-DF2 missed our pass mark (0.2 eV and 25%, with differences under 50% off and 85% right in sign). RPBE met it. Trends between faces are barely tested. No measured case had a halogen, a precursor or a large ligand, or was on Mo or a silicide.", "A random 162 steps were searched again on PET-MAD alone, about three times as hard and from another seed. In rev-vdW-DF2 its top was over 0.1 eV lower (about 14% of a typical barrier) in 24, and that much higher in 11. Only 10 of the lower ones were converged saddles that lead to the products, and those were at most 0.5 eV lower.", "As a test of the program alone, VASP made r²SCAN+rVV10 single points on the same structures for 1099 steps of smaller fragments without spin. Its barriers differed from our DFT code's by a mean 0.004 eV (0.6% of their mean size), and by at most 0.03."], "outcome": "The top is a saddle that was converged on DFT's forces, with a negative curvature along its mode. DFT relaxations from its two sides gave the structures before and after it. Those could stop at 0.05 eV/Å, so either may be a shelf and no true minimum.", "top_above_the_reactants_eV": {"rev-vdW-DF2": 0.96, "r²SCAN+rVV10": 1.08, "optB88-vdW": 0.94, "RPBE": 0.87, "range": "0.21 eV, 22% of their mean size (0.14 eV without RPBE)"}, "reaction_energy_eV": {"rev-vdW-DF2": -0.97, "r²SCAN+rVV10": -0.99, "optB88-vdW": -0.91, "RPBE": -0.83, "range": "0.16 eV, 17% of their mean size (0.08 eV without RPBE)", "signs": "agree"}, "rates": {"about": "By transition-state theory, at kT/h over the highest in free energy of the top and the two sides, with no tunnelling, diffusion or count of equivalent paths. Where two fragments meet, a constant is per site, and is to be multiplied by both coverages. The adsorbate's atoms vibrate harmonically on a rigid slab, with imaginary modes and those under 50 cm⁻¹ raised to that, which understates the entropy of what is loosely bound.", "°C": [200, 300, 400], "forward": {"rev-vdW-DF2_zero_point_change_to_the_top_eV": -0.01, "rev-vdW-DF2_prefactor_over_the_top_at_300_°C_per_s": "5.2e+12", "log10_rate_constant_per_s": {"rev-vdW-DF2": [2.6, 4.4, 5.6], "r²SCAN+rVV10": [1.3, 3.3, 4.7], "optB88-vdW": [2.8, 4.6, 5.8], "RPBE": [3.6, 5.2, 6.3], "range": [2.3, 1.9, 1.6], "range_without_RPBE": [1.5, 1.3, 1.1]}}, "backward": {"rev-vdW-DF2_zero_point_change_to_the_top_eV": -0.01, "rev-vdW-DF2_prefactor_over_the_top_at_300_°C_per_s": "3.3e+12", "log10_rate_constant_per_s": {"rev-vdW-DF2": [-8.0, -4.4, -1.9], "r²SCAN+rVV10": [-9.5, -5.7, -2.9], "optB88-vdW": [-7.1, -3.7, -1.3], "RPBE": [-5.5, -2.4, -0.1], "range": [4.0, 3.3, 2.8], "range_without_RPBE": [2.4, 2.0, 1.6]}}}, "in_rev-vdW-DF2": {"apart": {"SiIN(CH3)2*": "N to 1 Ti; Si to 3 Ti; I to 1 Ti", "SiN(CH3)2*": "N to 1 Ti; Si to 1 Si and 3 Ti", "I*": "I to 3 Ti"}, "along_the_path": {"before": {"eV_against_the_top_on_the_structures_mesh": -0.96, "parting_Si10–I11_Å": 2.66, "bonded": "N to 1 Ti; Si to 3 Ti; I to 1 Ti"}, "top": {"eV_against_the_top_on_the_structures_mesh": 0.0, "parting_Si10–I11_Å": 4.93, "bonded": "N to 1 Ti; Si to 1 Si and 3 Ti; I to 1 Si"}, "after": {"eV_against_the_top_on_the_structures_mesh": -1.94, "parting_Si10–I11_Å": 7.02, "bonded": "N to 1 Ti; Si to 1 Si and 3 Ti; I to 3 Ti"}}, "at_the_top": {"bonds_to_the_slab_Å": {"N5–Ti(s)": [2.25], "Si10–Ti(s)": [2.4, 2.55, 2.97], "Si10–Si(s)": [2.76], "I11–Si(s)": [2.69]}, "own_bonds_Å": {"C1–N5": 1.49, "N5–C6": 1.49, "N5–Si10": 1.82}, "bader_charge_e": -1.08, "bader_charges_e": {"C1": 0.29, "N5": -1.41, "C6": 0.29, "Si10": 0.12, "I11": -0.48}, "work_function_eV": {"clean": 4.54, "with_it": 4.42}, "d_band_centre_of_the_bonded_atoms_when_clean_eV": 0.95, "moment_of_the_cell_μB": {"clean": 2.07, "with_it": 1.05}, "largest_move_of_a_slab_atom_Å": 0.21, "wavenumbers_cm-1": "41i 18 82 89 93 119 179 212 226 249 258 311 350 434 593 906 1001 1076 1094 1126 1205 1385 1412 1422 1428 1438 1447 2911 2913 2974 2978 3022 3029", "structure_Å": "C1 0.00 0.00 3.00; H2 0.70 0.75 2.62; H3 0.47 -0.99 2.92; H4 -0.21 0.21 4.06; N5 -1.26 0.01 2.22; C6 -2.24 -0.86 2.91; H7 -1.84 -1.89 2.95; H8 -2.41 -0.50 3.94; H9 -3.19 -0.89 2.37; Si10 -1.85 1.64 1.66; I11 2.47 3.81 2.66; Ti(s) -1.13 -0.12 -0.03; Ti(s) -2.82 2.85 -0.17; Ti(s) 0.26 2.71 -0.15; Si(s) -3.68 0.45 -0.03; Si(s) 2.62 4.06 -0.01"}}, "doubts": ["Some of these results are doubtful; see the notes after them."], "notes_on_the_results": {"doubts": ["SiIN(CH3)2* has no spin in r²SCAN+rVV10, which would make the slab a stronger magnet. Its energy includes rev-vdW-DF2's change with spin less the clean slab's, of -0.01 eV.", "SiIN(CH3)2* had the program's warning on its electronic state: unconfirmed state.", "SiN(CH3)2* has no spin in r²SCAN+rVV10, which would make the slab a stronger magnet. Its energy includes rev-vdW-DF2's change with spin less the clean slab's, of -0.01 eV.", "SiN(CH3)2* had the program's warning on its electronic state: unconfirmed state.", "I* has no spin in r²SCAN+rVV10, which would make the slab a stronger magnet. Its energy includes rev-vdW-DF2's change with spin less the clean slab's, of -0.03 eV.", "I* had the program's warning on its electronic state: unconfirmed state.", "The top has no spin in r²SCAN+rVV10, which would make the slab a stronger magnet. Its energy includes rev-vdW-DF2's change with spin less the clean slab's, of -0.04 eV.", "The top had the program's warning on its electronic state: changed order, unconfirmed state."]}, "run_times": ["a search for a fragment's poses with the learned potential PET-MAD (101 atoms): 1,809 s on 16 vCPUs (Intel Xeon).", "a search for a step's saddles with the learned potential PET-MAD (101 atoms): 2,287 s on 16 vCPUs (Intel Xeon).", "rev-vdW-DF2 search for a saddle and its ends in our DFT code, with the learned potential PET-MAD choosing the steps, 2 runs (101 atoms): 927 to 8,456 s each on 16 vCPUs (Intel Xeon).", "rev-vdW-DF2 relaxation of a slab in our DFT code (90 atoms): 360 s on 16 vCPUs (AMD EPYC).", "rev-vdW-DF2 single point on a slab in our DFT code, with a search for lower electronic states, 4 runs (90 to 101 atoms): 38 to 9,352 s each on 16 vCPUs (AMD EPYC, Intel Xeon).", "r²SCAN+rVV10 single point on a slab in our DFT code, with a search for lower electronic states, 2 runs (90 to 101 atoms): 210 to 334 s each on 16 vCPUs (AMD EPYC, Intel Xeon).", "optB88-vdW single point on a slab in our DFT code, with a search for lower electronic states (90 atoms): 889 s on 16 vCPUs (AMD EPYC).", "RPBE single point on a slab in our DFT code, with a search for lower electronic states (90 atoms): 1,175 s on 16 vCPUs (AMD EPYC).", "searches for saddles and their ends with a learned potential, and not DFT (101 atoms): 44 s on one shared H100.", "rev-vdW-DF2 single point on a slab in our DFT code, with a search for lower electronic states (101 atoms): 994 s on 32 vCPUs (AMD EPYC).", "optB88-vdW single point on a slab in our DFT code, with a search for lower electronic states (101 atoms): 1,014 s on 32 vCPUs (Intel Xeon).", "RPBE single point on a slab in our DFT code, with a search for lower electronic states (101 atoms): 781 s on 32 vCPUs (Intel Xeon).", "rev-vdW-DF2 force constants of an adsorbate by finite differences in our DFT code, 2 runs (101 atoms): 950 to 4,068 s each on 16 vCPUs (AMD EPYC, Intel Xeon)."]}